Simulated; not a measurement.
{"fragment": "BN", "formula": "BN", "face": "Ru(0001)", "about": "Part of a survey of atoms and small clusters of C, B, Si and P, some with N or O, which a precursor or co-reactant might leave in the thermal atomic layer deposition of Ru on itself. The slab was cut from the crystal at rev-vdW-DF2's lattice (a = 2.711, c = 4.276 Å), and is 6.4 Å thick, with its lowest 50% of atoms held. In rev-vdW-DF2's tests of this slab with Cl, CO and an adatom, a finer k-mesh than the energies' moved an energy of adsorption by up to 0.01 eV (0.5%), a wider cell (where the site was the same) by 0.01 eV (0.6%), and more held layers by 0.07 eV (3.3%), where the percentages are of those energies' mean size.", "method": "Plane-wave PAW DFT. rev-vdW-DF2 made the structures and vibrations, from starts that learned potentials proposed, and r²SCAN+rVV10, optB88-vdW and RPBE are single points on those structures. optB88-vdW is close kin to rev-vdW-DF2, so their agreement shows little, and RPBE has no dispersion, so it binds large fragments too weakly. A star marks what is adsorbed. Each fragment is alone in its cell on a clean face, where a film that grows is crowded and rough. Energies are electronic, with no zero-point energy unless they say so. The slab is Ru64, with its lowest 32 atoms held, in a cell of 1.02 nm² by 20 Å, with a dipole correction. Its k-mesh is 2×2 shifted for structures and 3×3 shifted for energies, which are extrapolated from a Gaussian smearing of 0.2 eV. Each energy had a search for lower electronic states. rev-vdW-DF2's also tested for a magnet, and the other methods have spin only where it found one. Free molecules and solids were relaxed in rev-vdW-DF2 too, in cells and meshes of their own, and each method has one cutoff for them and the slab. Atoms count as bonded within 1.22 times the sum of their covalent radii plus 0.1 Å, and hollows of different stacking aren't told apart. Wavenumbers are with the slab held still, so by the reduced mass the stretch of a bond to one of its atoms is too low, by up to about half where that atom is much the lighter.", "search": "The learned potential PET-MAD relaxed 40 starts, which were made by docking it at random sites. It then tried 16 changes to the lowest. Another learned potential relaxed 48 more starts. DFT relaxed 2 of the proposed structures.", "known_errors": ["Against 9 binding energies of H, O and small molecules on Ru, Rh and Ir, derived from measurements, the mean absolute error was 0.33 eV (29% of the mean size) in rev-vdW-DF2, 0.49 (43%) in r²SCAN+rVV10, 0.33 (29%) in optB88-vdW and 0.29 (25%) in RPBE. In rev-vdW-DF2, all of them were too strong. RPBE's error is mostly that of NH₃ and two alkanes, which it binds too weakly or not at all. In rev-vdW-DF2, 7 differences between them of over 0.2 eV (0.61 on average) were 25% off, and 100% had the right sign. So rev-vdW-DF2 missed our pass mark (0.2 eV and 25%, with differences under 50% off and 85% right in sign). Trends between faces are barely tested. No measured case had a halogen, a precursor or a large ligand, or was on Mo or a compound.", "No measured case had B, Si, P, a bare cluster or a C–C scission, and the error in an energy of formation grows with each atom.", "A random 75 early fragments were searched again, about three times as hard and from another seed. In rev-vdW-DF2 that found a state over 0.1 eV lower (3% of a mean formation energy) in 6 of them, by at most 0.8 eV. The larger ones among them had had about 50 to 65 starts on PET-MAD, where later ones have 112."], "formation_energy_eV": {"reaction": "BH3(g) + NH3(g) → BN* + 3 H2(g)", "rev-vdW-DF2": -1.2, "r²SCAN+rVV10": -1.2, "optB88-vdW": -1.08, "RPBE": -0.52, "range": "0.68 eV, 68% of their mean size (0.12 eV without RPBE)", "signs": "agree"}, "in_rev-vdW-DF2": {"bonded": "B to 3 Ru; N to 3 Ru", "bonds_to_the_slab_Å": {"B1–Ru(s)": [2.09, 2.18, 2.19], "N2–Ru(s)": [2.13, 2.15, 2.15]}, "own_bonds_Å": {"B1–N2": 1.4}, "bader_charge_e": -0.71, "bader_charges_e": {"B1": 0.77, "N2": -1.48}, "work_function_eV": {"clean": 5.3, "with_it": 5.4}, "d_band_centre_of_the_bonded_atoms_when_clean_eV": -1.46, "largest_move_of_a_slab_atom_Å": 0.14, "wavenumbers_cm-1": "296 300 387 392 498 1155", "structure_Å": "B1 0.00 0.00 1.42; N2 -0.01 -1.40 1.47; Ru(s) -1.48 -0.81 0.03; Ru(s) 1.47 -0.81 0.03; Ru(s) 0.00 1.62 0.11; Ru(s) 0.00 -3.02 0.09"}, "run_times": ["a search for a fragment's poses with the learned potential PET-MAD (66 atoms): 74 s on 16 vCPUs (AMD EPYC).", "relaxations with a learned potential, and not DFT (66 atoms): 4 s on one shared H100.", "rev-vdW-DF2 relaxation of a slab, 3 runs (64 to 66 atoms): 29 to 83 s each on 16 vCPUs (AMD EPYC, Intel Xeon).", "rev-vdW-DF2 single point on a slab, with a search for lower electronic states, 3 runs (64 to 66 atoms): 18 to 1,176 s each on 16 vCPUs (AMD EPYC, Intel Xeon).", "r²SCAN+rVV10 single point on a slab, with a search for lower electronic states, 2 runs (64 to 66 atoms): 89 to 168 s each on 16 vCPUs (AMD EPYC, Intel Xeon).", "optB88-vdW single point on a slab, with a search for lower electronic states, 2 runs (64 to 66 atoms): 27 to 36 s each on 16 vCPUs (AMD EPYC).", "RPBE single point on a slab, with a search for lower electronic states, 2 runs (64 to 66 atoms): 27 to 30 s each on 16 vCPUs (AMD EPYC).", "rev-vdW-DF2 force constants of an adsorbate by finite differences in the DFT code (66 atoms): 365 s on 16 vCPUs (Intel Xeon)."]}